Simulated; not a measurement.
{"formula": "C18H13BrO2S", "space_group": "P2_1", "property": "orbital make-up of the electronic states", "method": {"name": "r²SCAN+rVV10, with Löwdin's projections of the states", "program": "our DFT code", "known_error": "In our tests on 61 crystals, our DFT code and VASP agreed within 0.05 eV on a centre and 1 point on a share nine times in ten, but another choice of orbitals often changes a share by 10 to 60% of itself, and typically moves a centre by 0.1 eV, or by 0.3 for an early metal's d and 0.7 for a metal's p."}, "notes": ["Our DFT code projects the states on free atoms' orbitals, made orthogonal by Löwdin's method, and our own script averages over energy, so counts and shares are approximate.", "A shell's centre is the mean energy of the middle 80% of its filled states, over all its element's atoms, and its marks are the means around their 10% and 90% points. Its count includes its share of the bonds, so a formally empty shell has one too.", "What a shell has below the lowest energy that is counted, as in the 2s bands of N, O and F, is left out, so its count can be short.", "Energies are from the valence-band top, and states are counted down to −12 eV. A shell may have gaps between its marks, so its centre is a mean and needn't be a level. Weight in a distant band can pull a mark far out, and the centre too.", "The shares of the highest filled and the lowest empty state are means over any states that are degenerate with them. Those within 0.3 eV can differ, since a flatter band nearby can outweigh that state.", "The rest of the states lies in shells that aren't named, such as most elements' outer s, or in no orbital, as between the atoms.", "These states are calculated without spin–orbit coupling, which would split Br 4p.", "The remaining notes are on the crystal's structure and ground state.", "In a crystal of molecules, the gap in r²SCAN+rVV10 was typically 35 to 45% narrower than by G₀W₀ in our tests."], "values": {"filled_shells": {"C 2p": {"electrons_per_atom": 2.8, "centre_eV": -5.09, "lower_mark_eV": -9.5, "upper_mark_eV": -1.2}, "H 1s": {"electrons_per_atom": 0.7, "centre_eV": -6.04, "lower_mark_eV": -9.9, "upper_mark_eV": -3.3}, "O 2p": {"electrons_per_atom": 4.4, "centre_eV": -3.92, "lower_mark_eV": -7.7, "upper_mark_eV": -0.8}, "S 3p": {"electrons_per_atom": 3.7, "centre_eV": -3.5, "lower_mark_eV": -7.4, "upper_mark_eV": -0.9}, "Br 4p": {"electrons_per_atom": 5.0, "centre_eV": -2.91, "lower_mark_eV": -6.1, "upper_mark_eV": -1.3}}, "shares_within_0.3_eV_of_the_valence_band_top_percent": {"C 2p": 83, "O 2p": 14, "H 1s": 1, "Br 4p": 1, "the rest": 1}, "shares_within_0.3_eV_of_the_conduction_band_bottom_percent": {"C 2p": 77, "O 2p": 15, "S 3p": 4, "Br 4p": 1, "the rest": 3}, "shares_of_the_highest_filled_state_percent": {"C 2p": 82, "O 2p": 13, "Br 4p": 2, "H 1s": 1, "S 3p": 1, "the rest": 1}, "shares_of_the_lowest_empty_state_percent": {"C 2p": 75, "O 2p": 16, "S 3p": 4, "H 1s": 1, "the rest": 4}}, "structure": {"cell": {"a": 3.873, "b": 11.018, "c": 16.803, "beta": 91.17}, "sites": [["C", "2a", 0.0207, 0, 0.3698], ["C", "2a", 0.042, 0.0365, 0.5147], ["C", "2a", 0.0874, 0.9241, 0.3065], ["C", "2a", 0.1245, 0.9656, 0.4475], ["C", "2a", 0.131, 0.0001, 0.5901], ["C", "2a", 0.1765, 0.0432, 0.0052], ["C", "2a", 0.1951, 0.5563, 0.786], ["C", "2a", 0.2304, 0.0293, 0.9229], ["C", "2a", 0.2685, 0.9404, 0.0464], ["C", "2a", 0.2749, 0.8151, 0.3186], ["C", "2a", 0.3089, 0.8549, 0.4602], ["C", "2a", 0.3205, 0.8913, 0.6037], ["C", "2a", 0.3442, 0.9064, 0.7516], ["C", "2a", 0.3647, 0.9175, 0.9017], ["C", "2a", 0.3841, 0.7822, 0.3933], ["C", "2a", 0.4083, 0.8217, 0.5382], ["C", "2a", 0.4297, 0.853, 0.6824], ["C", "2a", 0.4652, 0.8574, 0.8278], ["H", "2a", 0.0276, 0.634, 0.7737], ["H", "2a", 0.0565, 0.0556, 0.6402], ["H", "2a", 0.0995, 0.6203, 0.4945], ["H", "2a", 0.0774, 0.1249, 0.0321], ["H", "2a", 0.1234, 0.5835, 0.6384], ["H", "2a", 0.175, 0.9843, 0.7524], ["H", "2a", 0.263, 0.5541, 0.849], ["H", "2a", 0.2474, 0.9241, 0.1096], ["H", "2a", 0.3328, 0.7597, 0.2672], ["H", "2a", 0.4297, 0.5622, 0.7514], ["H", "2a", 0.4031, 0.2736, 0.3141], ["H", "2a", 0.4407, 0.2394, 0.4528], ["H", "2a", 0.4698, 0.1992, 0.5978], ["O", "2a", 0.0167, 0.4446, 0.7695], ["O", "2a", 0.359, 0.2638, 0.1672], ["S", "2a", 0.4242, 0.8302, 0.9863], ["Br", "2a", 0.1364, 0.1616, 0.8542]], "relaxed_in": "r²SCAN+rVV10", "starting_structure": "a measured one from the Crystallography Open Database"}, "ground_state": {"method": "r²SCAN+rVV10", "program": "our DFT code", "energy_above_hull_meV_per_atom": 227, "magnetic_order": "none"}, "notes_on_the_results": {"notes": ["The remaining notes are on the crystal's structure and ground state.", "Its volume ends 6% smaller than in the measured structure from which it began. The calculation leaves out thermal and zero-point expansion."]}, "run_times": {"this_property": ["Our DFT code, r²SCAN+rVV10 single point with density of states (70 atoms, 63 k-points, 280-point k-mesh for the density of states): 3.8 min on 16 vCPUs (AMD EPYC)."]}}